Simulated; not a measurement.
{"formula": "BiAl(BO3)2", "space_group": "C2", "property": "band gap", "method": {"name": "HSE06, without phonons or spin–orbit coupling, but for the values that name the coupling", "program": "dft", "known_error": "In our tests on 56 compounds of Tl, Pb or Bi, HSE06 without spin–orbit coupling missed the measured gap by 0.5 eV on average, and was usually too wide."}, "notes": ["The change that spin–orbit coupling makes to the gap is from HSE06 made self-consistent with it.", "In our tests on 16 gaps under 4 eV, HSE06 with the coupling was 0.2 eV narrower than measured on average, and it can be 1 eV narrower in an ionic crystal.", "Coordinates of k are in the reciprocal axes of the conventional cell."], "values": {"band_gap_eV": 5.55, "gap_type": "indirect", "valence_top_at": "zone-boundary point k = (1, 0, −0.5)", "conduction_bottom_at": "zone-boundary point k = (0, 0, 0.5)", "least_direct_gap_eV": 6.03, "least_direct_gap_at": "zone-boundary point k = (1, 0, 0)", "band_gap_with_spin_orbit_eV": 5.18, "least_direct_gap_with_spin_orbit_eV": 5.37}, "structure": {"cell": {"a": 7.521, "b": 5.416, "c": 6.883, "beta": 105.89}, "sites": [["Bi", "2a", 0, 0, 0], ["Al", "2b", 0, 0.7325, 0.5], ["B", "4c", 0.2474, 0.5785, 0.2807], ["O", "4c", 0.1011, 0.9245, 0.7102], ["O", "4c", 0.1571, 0.5525, 0.4228], ["O", "4c", 0.2059, 0.7332, 0.1169]], "relaxed_in": "r²SCAN", "starting_structure": "a calculated one, made by putting other elements into a structure from the Materials Project or the Crystallography Open Database and relaxing it with the learned potential PET-OMat"}, "ground_state": {"method": "r²SCAN", "program": "dft", "energy_above_hull_meV_per_atom": 26, "band_gap_eV": 4.64, "band_gap_with_spin_orbit_eV": 4.28, "magnetic_order": "none"}, "run_times": {"this_property": ["HSE06 single point with band energies, 2 runs (10 atoms, bands at 4 k-points): 10 s (30 k-points) and 12 s (48 k-points) on 16 vCPUs.", "HSE06+SOC single point with band energies (10 atoms, 30 k-points, bands at 4 k-points): 47 s on 16 vCPUs (AMD EPYC).", "Together these used 18 vCPU-minutes."]}}